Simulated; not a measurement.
{"formula": "Pt2TiAl", "space_group": "Pmmn", "property": "relaxed structure and formation energy", "method": {"name": "r²SCAN", "program": "our DFT code", "known_error": "On alloys and other crystals with few anions or none in our tests, it missed measured formation enthalpies by 0.05 eV per atom and volumes by 1.5% on average. Its competing phases and elements may have used one too. Put on one zero, their energies agreed within 0.13 meV per atom in nine of ten, but about one magnetic run in fifty ended in another state."}, "notes": ["A learned potential took the relaxation's first steps, and DFT finished it. No distortion of lower symmetry was looked for, except any that an order of spins or orbitals brings, so the crystal may be unstable against one.", "The values with spin–orbit coupling rest on a further run, with no atom moved. All the others leave it out. In our tests on six compounds, our DFT code and VASP differed by 0.01 eV per atom on average in the coupling's effect on the formation energy.", "The hull is built from a list of measured and predicted phases of these elements, in the same method. Most of those were relaxed by a learned potential and then loosely by DFT, which in a few left the potential's cell as it was.", "In our tests the cohesive energies of 22 transition metals missed by 0.4 eV per atom on average, and a compound carries its elements' errors in proportion.", "The states at the Fermi level are averaged over about 0.1 eV.", "The formation energy is relative to fcc Pt, ω-Ti (lower in r²SCAN than its usual form) and fcc Al."], "values": {"formation_energy_eV_per_atom": -1.054, "energy_above_hull_meV_per_atom": 4, "cohesive_energy_eV_per_atom": 5.96, "band_gap_eV": 0.0, "states_at_fermi_level_per_eV_per_atom": 0.58, "unenhanced_sommerfeld_coefficient_mJ_per_K2_per_mol_of_atoms": 1.37, "density_g_per_cm3": 12.89, "volume_Å3_per_atom": 14.97, "magnetic_order": "none", "formation_energy_with_spin_orbit_eV_per_atom": -1.037, "band_gap_with_spin_orbit_eV": 0.0, "states_at_fermi_level_with_spin_orbit_per_eV_per_atom": 0.57, "dimensions_of_bonding": 3, "is_polar": false, "nearest_neighbours_Å": {"Pt–Al": 2.68, "Pt–Ti": 2.72}, "neighbours": {"Pt": "4 Al (1 at 2.68, 2 at 2.71 and 1 at 2.79 Å), 4 Ti (1 at 2.72, 2 at 2.73 and 1 at 2.75 Å) and 4 Pt (1 at 2.77, 1 at 2.79 and 2 at 2.95 Å) [anticuboctahedron]", "Ti": "8 Pt (2 at 2.72, 4 at 2.73 and 2 at 2.75 Å) and 4 Al (2 at 2.78 and 2 at 2.98 Å) [anticuboctahedron]", "Al": "8 Pt (2 at 2.68, 4 at 2.71 and 2 at 2.79 Å) and 4 Ti (2 at 2.78 and 2 at 2.98 Å) [anticuboctahedron]"}, "lowest_mixture_of_other_formulas": [{"formula": "PtAl", "space_group": "P2_13", "share_of_atoms": 0.5, "formation_energy_eV_per_atom": -1.11, "structure_is_from": "the Materials Project"}, {"formula": "TiPt", "space_group": "P2_1/m", "share_of_atoms": 0.5, "formation_energy_eV_per_atom": -1.005, "structure_is_by_analogy": true}], "energy_above_that_mixture_meV_per_atom": 4}, "structure": {"origin_choice": 2, "cell": {"a": 4.578, "b": 5.56, "c": 4.706}, "sites": [["Pt", "4e", 0.25, 0.5006, 0.1971], ["Ti", "2a", 0.25, 0.25, 0.6931], ["Al", "2b", 0.25, 0.75, 0.711]], "relaxed_in": "r²SCAN", "before_relaxation": {"source": "a guess, made by putting other elements into another crystal's structure, and relaxing or resizing it with learned potentials", "space_group": "Pmmn", "origin_choice": 2, "cell": {"a": 4.561, "b": 5.574, "c": 4.707}, "sites": [["Pt", "4e", 0.25, 0.5001, 0.1965], ["Ti", "2a", 0.25, 0.25, 0.6962], ["Al", "2b", 0.25, 0.75, 0.7115]]}}, "notes_on_the_results": {"notes": ["Learned potentials relaxed some other structures of this formula and put them higher, and DFT didn't calculate them, so one may still be lower. The nearest are in space groups Fmmm and Fm-3m, and are estimated to lie about 35 and 60 meV per atom higher.", "The relaxed crystal is itself among the listed phases, one built by analogy with a form of TiPt₂Zn.", "No lower state came from starting with parallel or opposed spins."]}, "run_times": {"relaxation_and_ground_state": ["The learned potential PET-MAD, first guess at the structure, which DFT may not use (8 atoms): 14 s on 4 vCPUs (Intel Xeon).", "Our DFT code, r²SCAN single point, 7 runs (8 atoms): from 9 s (256 k-points, light settings) to 37 s (256 k-points, spin-polarised, light settings) on 4 vCPUs (AMD EPYC), summing to 2.1 min.", "Our DFT code, r²SCAN single point, 4 runs (16 atoms, 128 k-points, spin-polarised, light settings): 12 to 15 s each on 16 vCPUs (AMD EPYC), summing to 54 s.", "Our DFT code, r²SCAN relaxation, 2 runs (8 atoms): 8 s (300 k-points, 6 steps) and 14 s (756 k-points, 4 steps) on 16 vCPUs (AMD EPYC).", "Our DFT code, r²SCAN single point with band energies (8 atoms, 360 k-points, bands at 308 k-points): 10 s on 16 vCPUs (AMD EPYC).", "Our DFT code, r²SCAN single point with density of states (8 atoms, 192 k-points, 1,536-point k-mesh for the density of states): 12 s on 16 vCPUs (AMD EPYC).", "Our DFT code, r²SCAN+SOC single point with density of states (8 atoms, 192 k-points, 1,536-point k-mesh for the density of states): 18 s on 16 vCPUs (AMD EPYC).", "Together these used 40 vCPU-minutes."]}}